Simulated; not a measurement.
{"formula": "Ag2As3", "space_group": "C2/m", "property": "Seebeck coefficient against doping and temperature", "of": {"carriers": "holes"}, "method": {"name": "Boltzmann equation at a constant relaxation time, on r²SCAN's bands with spin–orbit coupling", "program": "The DFT code and BoltzTraP2 26.3.1", "known_error": "In our tests on 18 doped crystals with gaps under 1 eV in r²SCAN, it missed 76 measured coefficients by 24 μV/K in the median, and nine in ten by under 100."}, "notes": ["BoltzTraP2 interpolated the bands from 541 k-points that symmetry leaves distinct, and misses further points near the edges by about 2 meV.", "The undoped values hang on the gap, and the coefficient above all on the assumption that electrons and holes have the same relaxation time. At 300 K they hold only for a perfect crystal, since a real one's defects can outnumber so few carriers.", "Each mass is that of one parabolic band with as many holes and the same conductivity or Seebeck coefficient. Those are of the holes alone, and count the undoped crystal's own among them.", "The values without an axis are for grains of all orientations side by side. In so low a symmetry the axes are the conductivity's principal ones, which are found anew at each doping and temperature.", "While one sign of carrier conducts, the coefficient depends on how the relaxation time changes with energy, and not on its length. The second set of values has scattering in proportion to the density of states, which in doped crystals missed measurements by more, nearly always falling short, and sometimes had the wrong sign.", "The highest power factor is sought among the dopings of 10¹⁷ to 10²¹ per cm³ that give the coefficient the carriers' own sign, and leave the Fermi level within 0.5 eV of the gap.", "Doping only moves the Fermi level in the static crystal's bands, which is crude at 10²¹ per cm³. Phonon drag and polarons are left out, and whether the crystal can be so doped or so heated isn't calculated."], "caution": "Some of these results are doubtful; see the notes after them.", "structure": {"cell": {"a": 6.261, "b": 15.737, "c": 5.025, "beta": 111.74}, "sites": [["Ag", "4e", 0.25, 0.25, 0], ["Ag", "4h", 0, 0.0974, 0.5], ["As", "4i", 0.3016, 0, 0.9992], ["As", "8j", 0.187, 0.3772, 0.6903]], "relaxed_in": "r²SCAN", "starting_structure": "a calculated one from the Alexandria database"}, "values": {"net_doping_per_cm3": [1e+18, 1e+19, 1e+20, 1e+21], "seebeck_coefficient_microvolt_per_K": {"300 K": [599, 402, 210, 59], "600 K": [-75, 390, 284, 102], "900 K": [-133, -30, 283, 130]}, "seebeck_coefficient_with_scattering_by_density_of_states_microvolt_per_K": {"300 K": [556, 362, 174, 47], "600 K": [-346, 133, 248, 80], "900 K": [-259, -235, 156, 102]}, "seebeck_coefficient_by_axis_microvolt_per_K": {"best conducting": {"300 K": [597, 400, 208, 57], "600 K": [-52, 395, 280, 98], "900 K": [-133, -28, 280, 124]}, "second": {"300 K": [604, 406, 214, 58], "600 K": [-237, 442, 285, 98], "900 K": [-197, -122, 301, 128]}, "third": {"300 K": [598, 402, 211, 66], "600 K": [172, 316, 292, 116], "900 K": [-3, 116, 272, 149]}}, "conductivity_over_relaxation_time_1e18_per_ohm_m_s": {"300 K": [0.04, 0.4, 4.0, 36], "600 K": [0.23, 0.42, 3.7, 34], "900 K": [1.7, 1.5, 3.7, 32]}, "conductivity_over_relaxation_time_by_axis_1e18_per_ohm_m_s": {"best conducting": {"300 K": [0.071, 0.71, 6.9, 61], "600 K": [0.37, 0.72, 6.4, 57], "900 K": [2.7, 2.5, 6.2, 52]}, "second": {"300 K": [0.029, 0.29, 2.9, 27], "600 K": [0.22, 0.29, 2.7, 25], "900 K": [1.5, 1.3, 2.6, 23]}, "third": {"300 K": [0.022, 0.22, 2.1, 21], "600 K": [0.11, 0.26, 2.1, 21], "900 K": [0.77, 0.79, 2.3, 20]}}, "undoped_seebeck_coefficient_microvolt_per_K": {"300 K": -321, "600 K": -183, "900 K": -143}, "undoped_seebeck_coefficient_with_scattering_by_density_of_states_microvolt_per_K": {"300 K": -680, "600 K": -370, "900 K": -260}, "undoped_seebeck_coefficient_by_axis_microvolt_per_K": {"best conducting": {"300 K": -254, "600 K": -165, "900 K": -144}, "second": {"300 K": -579, "600 K": -305, "900 K": -203}, "third": {"300 K": 146, "600 K": 46, "900 K": -17}}, "undoped_conductivity_over_relaxation_time_1e18_per_ohm_m_s": {"300 K": 0.0016, "600 K": 0.25, "900 K": 1.7}, "undoped_conductivity_over_relaxation_time_by_axis_1e18_per_ohm_m_s": {"best conducting": {"300 K": 0.0025, "600 K": 0.4, "900 K": 2.8}, "second": {"300 K": 0.0017, "600 K": 0.26, "900 K": 1.6}, "third": {"300 K": 0.0006, "600 K": 0.1, "900 K": 0.77}}, "undoped_carriers_of_each_sign_per_cm3": {"300 K": 1.1e+16, "600 K": 1.9e+18, "900 K": 1.3e+19}, "fermi_level_below_the_valence_band_top_eV": {"300 K": [-0.12, -0.06, 0.01, 0.15], "600 K": [-0.24, -0.17, -0.04, 0.14], "900 K": [-0.27, -0.25, -0.11, 0.12]}, "conductivity_mass_in_electron_masses": {"300 K": [0.7, 0.7, 0.71, 0.77], "600 K": [0.75, 0.75, 0.75, 0.82], "900 K": [0.81, 0.81, 0.81, 0.89]}, "seebeck_mass_in_electron_masses": {"300 K": [2.3, 2.3, 2.3, 2.0], "600 K": [2.1, 2.1, 2.1, 1.8], "900 K": [1.9, 1.9, 1.9, 1.7]}, "highest_power_factor_over_relaxation_time_1e10_W_per_m_K2_s": {"300 K": 20, "600 K": 43, "900 K": 58}, "doping_at_that_power_factor_per_cm3": {"300 K": 2e+20, "600 K": 4e+20, "900 K": 6e+20}, "seebeck_coefficient_at_that_power_factor_microvolt_per_K": {"300 K": 144, "600 K": 162, "900 K": 170}, "gap_of_these_bands_eV": 0.43}, "ground_state": {"method": "r²SCAN", "program": "dft", "energy_above_hull_meV_per_atom": 56, "magnetic_order": "none"}, "notes_on_the_results": {"notes": ["The undoped crystal's own electrons and holes change the coefficient by 10 μV/K or more up to 10¹⁹ per cm³ at 600 K and up to 10²⁰ at 900 K, and the second set's often at heavier doping and lower temperature too. Those values, of which some even have their sign reversed, hang on the gap, and on giving electrons and holes the same relaxation time. r²SCAN usually makes a gap too narrow. HSE06 gives these bands a gap of 0.75 eV.", "The bands have a gap of 0.43 eV, against a gap of 0.44 eV without spin–orbit coupling.", "Within 0.3 eV of their top, the valence bands have maxima at a point near k = (0.04, 0.32, 0.13) (2 valleys) and at Γ (one valley, 0.09 eV lower). Here k is in the reciprocal axes of the conventional cell. Valleys with a barrier of under 15 meV between them count as one.", "The remaining notes are on the crystal's structure and ground state.", "In r²SCAN, a gap as narrow as this crystal's is often half the real one, or less."]}, "run_times": {"this_property": ["r²SCAN+SOC single point with band energies, 6 runs (10 atoms, 80 k-points): from 12 s (bands at 54 k-points) to 91 s (bands at 131 k-points) on 16 vCPUs, summing to 5.2 min.", "BoltzTraP2, band interpolation and Boltzmann transport (10 atoms, 7 bands, 541 irreducible k-points): 14 s on 4 vCPUs (AMD EPYC).", "BoltzTraP2, band interpolation and search for valleys (10 atoms, 7 bands, 541 irreducible k-points): 12 s on 4 vCPUs (AMD EPYC).", "Together these used 84 vCPU-minutes."]}}